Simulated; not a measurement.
{"formula": "SrPt2O6", "space_group": "P-31m", "property": "phonon spectrum", "method": {"name": "harmonic phonons by finite displacements in r²SCAN", "program": "The DFT code for the forces and phonopy 4.13 for the interpolation, with our own scripts for the force constants and sums", "known_error": "In our tests on crystals that r²SCAN makes magnetic metals, the highest optical frequency at Γ, without any longitudinal shift, was typically 4% from the measured one and at worst 19% (12 crystals), but it gave a stable ferromagnet (hcp Co) a large imaginary mode in two programs."}, "notes": ["The force constants are from frozen waves at 4 distinct wavevectors, on a superlattice that is at least 10 Å across.", "The electrons are smeared by 0.15 eV, which weakens any anomaly that comes from the Fermi surface.", "The sums over the modes are given whether or not the crystal survives to each temperature, and leave out anharmonicity, thermal expansion, the electrons' part and the spins' part.", "The k-points can move a metal's low modes far: in our tests a denser mesh raised one by half in one metal, and made a large imaginary one real in another.", "The spectrum is that of this magnetic state, and weak moments that the real metal lacks could hide an instability.", "An instability that the Fermi surface causes between the calculated wavevectors could be missed, as could a weak one to a uniform strain.", "The Debye temperature is that of a Debye spectrum with the same mean frequency, and can lie far from the usual one, which rests on the sound waves.", "The dispersion's lines are in the reciprocal axes of the conventional cell, and run from Γ up to the wave that doubles the primitive cell. A point with * is interpolated, which is least sure for the lowest branches, and can make a real mode imaginary.", "The values leave out spin–orbit coupling.", "The remaining notes are on the crystal's structure and ground state.", "Without a U, r²SCAN can turn an insulating oxide or halide with moments into a metal.", "The magnetic orders were compared without spin–orbit coupling, which is strong on Pt, and can change which is lowest.", "r²SCAN can give a metal moments that are too large, or that the real one lacks, and can choose the wrong order."], "caution": "Some of these results are doubtful; see the notes after them.", "values": {"has_imaginary_modes": false, "highest_frequency_cm-1": 657, "optical_frequencies_at_gamma_cm-1": [119, 119, 123, 170, 224, 224, 235, 265, 265, 280, 280, 305, 512, 512, 539, 539, 540, 572, 586, 586, 597, 597, 600, 656], "frequencies_at_zone_boundary_cm-1": {"L": [34, 66, 96, 107, 121, 128, 153, 183, 209, 216, 228, 260, 266, 321, 326, 497, 519, 536, 544, 577, 582, 586, 590, 591, 603, 611, 613], "A": [51, 51, 74, 107, 107, 140, 173, 218, 218, 241, 260, 260, 290, 292, 292, 528, 528, 539, 539, 543, 570, 586, 586, 587, 587, 616, 657], "M": [51, 74, 86, 108, 108, 128, 157, 171, 208, 219, 235, 254, 277, 318, 325, 498, 512, 525, 547, 562, 570, 585, 588, 593, 602, 616, 636]}, "dispersion_cm-1": {"(ζ, 0, 0)": {"ζ = 0": [0, 0, 0, 119, 119, 123, 170, 224, 224, 235, 265, 265, 280, 280, 305, 512, 512, 539, 539, 540, 572, 586, 586, 597, 597, 599, 656], "ζ = 1/4*": [14, 49, 89, 110, 114, 124, 144, 201, 209, 231, 247, 266, 278, 301, 316, 512, 516, 531, 531, 550, 582, 583, 588, 590, 602, 604, 648], "ζ = 1/2": [51, 74, 86, 108, 108, 128, 157, 171, 208, 219, 235, 254, 277, 318, 325, 498, 512, 525, 547, 562, 570, 585, 588, 593, 602, 616, 636]}, "(ζ, ζ, 0)": {"ζ = 0": [0, 0, 0, 119, 119, 123, 170, 224, 224, 235, 265, 265, 280, 280, 305, 512, 512, 539, 539, 540, 572, 586, 586, 597, 597, 599, 656], "ζ = 1/3*": [74, 74, 95, 102, 102, 127, 168, 168, 173, 231, 254, 254, 288, 288, 336, 481, 522, 522, 553, 566, 566, 584, 588, 588, 616, 616, 628], "ζ = 1/2": [51, 74, 86, 108, 108, 128, 157, 171, 208, 219, 235, 254, 277, 318, 325, 498, 512, 525, 547, 562, 570, 585, 588, 593, 602, 616, 636]}, "(0, 0, ζ)": {"ζ = 0": [0, 0, 0, 119, 119, 123, 170, 224, 224, 235, 265, 265, 280, 280, 305, 512, 512, 539, 539, 540, 572, 586, 586, 597, 597, 599, 656], "ζ = 1/4*": [34, 34, 53, 114, 114, 132, 171, 221, 221, 238, 261, 261, 287, 287, 298, 519, 519, 540, 540, 542, 571, 586, 586, 593, 593, 607, 657], "ζ = 1/2": [51, 51, 74, 107, 107, 140, 173, 218, 218, 241, 260, 260, 290, 292, 292, 528, 528, 539, 539, 543, 570, 586, 586, 587, 587, 616, 657]}}, "density_of_states": {"bin_width_cm-1": 40, "percent_of_modes": [1, 7, 10, 7, 5, 9, 9, 6, 3, 0, 0, 0, 5, 12, 18, 9, 1]}, "mean_frequency_cm-1": 354, "mean_frequency_by_element_cm-1": {"Sr": 118, "Pt": 193, "O": 448}, "debye_temperature_of_the_mean_frequency_K": 680, "widest_gap_cm-1": 141, "branch_groups": [{"branches": 15, "range_cm-1": [0, 339], "kinetic_energy_percent": {"O": 44, "Pt": 36, "Sr": 20}}, {"branches": 12, "range_cm-1": [480, 657], "kinetic_energy_percent": {"O": 95}}], "zero_point_energy_meV_per_atom": 65.9, "vibrational_free_energy_meV_per_atom": {"50 K": 66, "100 K": 63, "200 K": 53, "298 K": 34, "600 K": -57, "1000 K": -234}, "vibrational_entropy_J_per_K_mol_atoms": {"50 K": 2.2, "100 K": 6.3, "200 K": 14.3, "298 K": 21.1, "600 K": 36.1, "1000 K": 48.2}, "isochoric_heat_capacity_J_per_K_mol_atoms": {"50 K": 3.9, "100 K": 8.4, "200 K": 15.0, "298 K": 19.0, "600 K": 23.1, "1000 K": 24.2}, "isochoric_specific_heat_at_298_K_J_per_g_K": 0.297, "mean_on_site_force_constant_N_per_m": {"Sr": 79, "Pt": 679, "O": 216}, "rms_displacement_along_one_axis_at_298_K_Å": {"Sr": 0.096, "Pt": 0.076, "O": 0.102}, "rms_displacement_along_one_axis_at_0_K_Å": {"Sr": 0.043, "Pt": 0.028, "O": 0.057}, "rms_displacement_by_axis_at_298_K_Å": {"Sr": {"c": 0.085, "perpendicular to c": 0.101}, "Pt": {"c": 0.091, "perpendicular to c": 0.067}, "O": {"c": 0.114, "perpendicular to c": 0.096}}}, "structure": {"cell": {"a": 5.247, "c": 5.334}, "sites": [["Sr", "1a", 0, 0, 0], ["Pt", "2d", "1/3", "2/3", 0.5], ["O", "6k", 0.3731, 0, 0.298]], "relaxed_in": "r²SCAN", "starting_structure": "a calculated one from the Alexandria database"}, "ground_state": {"method": "r²SCAN", "program": "dft", "energy_above_hull_meV_per_atom": 52, "magnetic_order": "antiferromagnetic"}, "notes_on_the_results": {"notes": ["The zone's boundary is listed only where a wave doubles the cell. The softest mode there has 58% of its kinetic energy on Pt, 26% on Sr and 16% on O, and moves the atoms mostly perpendicular to c.", "It's calculated as a metal, without LO–TO splitting, so if the real crystal has a gap, the top of each band of modes may be too low.", "The forces are those of its calculated antiferromagnetic order at 0 K.", "The remaining notes are on the crystal's structure and ground state.", "Spin–orbit coupling takes the ground state's density of states at the Fermi level from 0.13 to 0.39 per eV per atom."]}, "run_times": {"this_property": ["r²SCAN single point, 29 runs (spin-polarised): from 17 s (18 atoms, 324 k-points) to 97 s (36 atoms, 162 k-points) on 16 vCPUs (AMD EPYC), summing to 32 min.", "phonopy, phonon spectrum and thermal properties from given force constants (9 atoms): 2 s on 4 vCPUs (AMD EPYC).", "phonopy, phonon density of states from given force constants (9 atoms): 2 s on 4 vCPUs (AMD EPYC).", "phonopy, phonon dispersion from given force constants (9 atoms): 2 s on 4 vCPUs (AMD EPYC).", "Together these used 8.5 vCPU-hours."]}}